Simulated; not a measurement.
{"formula": "GaAlN2", "space_group": "I-42d", "property": "vacancy", "of": {"defect": "Al vacancy", "charge": 0}, "method": {"name": "r²SCAN supercell, relaxed in a fixed cell", "program": "dft", "known_error": "In 25 pure metals the vacancy's energy was 0.3 eV from the measured one on average and up to 1.1 eV off, and five vacancies other than O's in compounds with a gap were 0.2 to 1.1 eV too low; no alloy or metallic compound was checked, and of magnetic compounds only two oxides, whose O vacancies were 0.3 and 0.9 eV too high."}, "notes": ["It is in a supercell of 96 atoms that repeats every 10.4 Å.", "In the compound the chemical potential of Al is at most its element's, and wherever it is lower, the vacancy costs less by as much.", "Only the neutral defect was calculated, though in a crystal with a gap a charged one may cost less.", "The remaining notes are on the crystal's structure and ground state.", "The gap in r²SCAN is typically 20 to 30% too narrow, by our tests."], "caution": "Some of these results are doubtful; see the notes after them.", "structure": {"cell": {"a": 4.432, "c": 8.871}, "sites": [["Ga", "4a", 0, 0, 0], ["Al", "4b", 0, 0, 0.5], ["N", "8d", 0.2626, 0.25, 0.125]], "relaxed_in": "r²SCAN", "starting_structure": "a calculated one from the Alexandria database"}, "values": {"formation_energy_with_its_atom_put_in_its_element_eV": 9.42, "the_same_with_no_atom_moved_eV": 10.12, "element_as": "fcc Al (space group Fm-3m)", "change_of_net_moment_muB": 3.0}, "ground_state": {"method": "r²SCAN", "program": "dft", "energy_above_hull_meV_per_atom": 14, "magnetic_order": "none"}, "notes_on_the_results": {"notes": ["Relaxing moves the nearest atoms: 4 N by 0.22 Å outwards.", "The crystal's gap in r²SCAN is 3.43 eV, and the vacancy leaves 1.0 electrons in it, about 0.4 eV above the valence band, and 3.0 empty states in it, about 1.5 eV above the valence band.", "Many real oxides, nitrides and halides trap a hole on one or two anions beside a cation's vacancy, and a functional without exact exchange tends to spread it. So such a vacancy's empty levels may lie much deeper in the gap, and nothing here shows that it is a shallow acceptor.", "A learned potential (PET-OMat) gave DFT its first guess, and found no other low minimum by pushing the atoms around this vacancy. Three further starting structures for DFT had a new bond between two of the vacancy's anions, or one anion moved into the empty site. Those gave no clearly lower form. Also relaxed: the same site from a starting structure with an anion in the empty site, 1.85 eV higher (its largest move is N's 1.99 Å, its shortest new contact is N–N at 1.46 Å and its highest filled level lies about 1.1 eV above the valence band); the same site from a starting structure with bonded anions, 2.26 eV higher (its largest move is N's 0.92 Å, its shortest new contact is N–N at 1.38 Å and its highest filled level lies about 1.4 eV above the valence band); the same site from a starting structure with bonded anions, 2.61 eV higher (its largest move is N's 0.99 Å, its shortest new contact is N–N at 1.38 Å and its highest filled level lies about 1.4 eV above the valence band).", "The remaining notes are on the crystal's structure and ground state.", "Another structure of this formula, one from the Materials Project in space group P3m1, lies 6 meV per atom below the crystal."]}, "run_times": {"this_property": ["The learned potential PET-OMat, relaxations of a supercell with a vacancy (95 atoms, 1 defect position): 50 s on 16 vCPUs (AMD EPYC).", "r²SCAN relaxation in a fixed cell, 9 runs (8 k-points): from 30 s (96 atoms, 4 steps) to 65 s (95 atoms, spin-polarised, 5 steps) on 16 vCPUs (AMD EPYC), summing to 7.9 min.", "r²SCAN single point, 11 runs (95 atoms, spin-polarised): from 34 s (8 k-points) to 85 s (18 k-points) on 16 vCPUs (AMD EPYC), summing to 8.6 min.", "r²SCAN single point, 2 runs (8 atoms): 7 s (96 k-points) and 10 s (216 k-points) on 4 vCPUs (AMD EPYC).", "Together these used 4.7 vCPU-hours.", "Its runs, timed or not, include those on the perfect crystal, but not any shared ones behind its element's energy."]}}